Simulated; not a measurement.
{"material": "amorphous SiO₂/largely crystalline HfO₂ with an oxide layer of 50% La and 50% Ta", "family": "dipole layers between amorphous silica and largely crystalline hafnia", "design": {"dopant": "La", "codopant": "Ta", "share": 50}, "added_cations_1e14_per_cm2": {"La": 3.63, "Ta": 3.63}, "method": "Learned potentials made this structure. NEP89 quenched the two films, and PET-MAD relaxed them, and then, with every mass set to 25 u, melted the middle of the stack at 5000 K, held it at 3200 K for 4.5 ps, cooled it to 1400 K in 9 ps and then to 100 K, and relaxed it. r²SCAN at 500 eV (PAW, Γ point, dipole correction) then relaxed it for up to 12 steps, towards 0.12 eV/Å. Atoms tagged 0 stayed where the potentials put them, and those tagged 2 moved as one body. The undoped stacks' and crystalline oxides' values were calculated beforehand in the DFT code, with the same PAW files. A threshold shift is the vacuum step of a blank, which is the same stack with a layer of HfO₂, less this stack's.", "check_against_measurements": "This method missed its check: for six elements, differences between mean shifts were 0.32 V off, where 0.25 was allowed and predicting no change gives 0.44. That supports a large change's direction, and not its size. The other quantities are unchecked.", "limits": "There is no silicon channel, gate metal or fixed charge, and the layer was put at the interface by hand. The potentials have no explicit long-range electrostatics. PET-MAD's energies favour large dipoles more than r²SCAN's do, so it probably exaggerates differences between layers. The slab's free faces can set its gap. The melt's height is fixed by an assumed volume for each oxide, which the added thickness mostly repeats.", "note": "This is one small glass. Its step scatters from glass to glass by 0.6 to 1.2 V, depending on the layer, so only the mean of many is a prediction. A state's shares are as the DFT code divides it among the atoms, and another division would give other shares.", "zero_of_the_shifts": "The blank only adds HfO₂ to HfO₂, which should shift nothing, yet its vacuum step lies 0.26 ± 0.05 V from that of the stack with no layer, for an unknown cause. So the zero of these shifts is unsure by about that much, and those from the blank were mostly more negative than the measured ones.", "threshold_shift_of_all_cells_V": {"mean": -0.384, "standard_error": 0.066, "cells": 128, "mean_from_the_stack_with_no_layer": -0.119}, "r2SCAN": {"vacuum_step_hafnia_less_silica_eV": -0.811, "slab_gap_eV": 4.017, "highest_filled_state_shares": {"O": 0.95, "Si": 0.0, "Hf": 0.04, "La": 0.0, "Ta": 0.0}, "lowest_empty_state_shares": {"O": 0.38, "Si": 0.01, "Hf": 0.07, "La": 0.06, "Ta": 0.48}, "threshold_shift_V": -1.05, "largest_force_left_eV_per_angstrom": 0.054, "dopants": {"La": {"effective_coordination_number": 5.5, "oxygen_bond_angstrom": 2.429, "share_of_its_oxygens_on_Si": 0.15, "share_of_its_oxygens_on_Hf": 0.55}, "Ta": {"effective_coordination_number": 4.49, "oxygen_bond_angstrom": 1.917, "share_of_its_oxygens_on_Si": 0.29, "share_of_its_oxygens_on_Hf": 0.29}}, "Si_O_Si_bridges": 44, "oxygens_on_one_Si": 8, "O_O_bonds": 0}, "structure_from_the_learned_potentials": {"cell_angstrom": [10.5, 10.5, 30.0], "elements": "O O O O Si O Si O O O O O Si O O Si Si Si O Si Si O O O Si O Si O O Si O O O Si O O O O O Si Si O O Si O O O O O Si Si O O O O O O Si Si O Si O O O Si Si O O Si O O Si O Hf Hf O O O O O O O O O O O O Hf O O Hf Hf O O O Hf Hf O O Hf O Hf Hf O Hf Hf Hf Hf O O Hf O Hf O O O O O O O O O O Hf O O O O Hf Hf Hf Hf O O O O Hf O Hf O O Hf O O La O O O O O O O Ta Ta Ta Ta La O O La O O O O O O O La", "tags": "010011110010000101000110111100010010000011101100100010111111000110101101212112222211122112221222111211121121112222121111211121222112122222212111111111111111111111111111", "positions_angstrom": [[7.958, 3.794, 7.82], [5.972, 8.379, 10.214], [5.118, 6.359, 5.52], [9.864, 5.05, 6.269], [2.951, 9.574, 9.747], [0.948, 2.804, 10.024], [4.439, 3.48, 10.42], [8.031, 10.23, 12.558], [9.252, 0.925, 7.971], [0.346, 1.408, 5.838], [5.253, 5.168, 14.226], [6.62, 9.999, 7.834], [1.799, 3.466, 8.782], [5.679, 4.941, 7.608], [5.818, 0.955, 5.661], [0.177, 7.557, 12.399], [1.825, 1.175, 6.516], [6.855, 9.297, 13.113], [1.164, 7.209, 6.727], [4.845, 2.131, 6.211], [5.746, 4.946, 5.976], [5.981, 3.68, 9.849], [4.042, 2.024, 10.886], [1.703, 10.051, 6.521], [0.973, 1.307, 10.684], [9.136, 10.108, 15.774], [7.981, 6.543, 12.039], [7.0, 5.299, 12.296], [5.318, 7.782, 7.849], [0.31, 5.913, 7.301], [3.46, 8.271, 6.175], [1.413, 6.644, 12.947], [8.858, 8.914, 9.0], [5.643, 9.071, 8.783], [3.351, 8.563, 10.963], [2.117, 8.838, 8.6], [7.311, 4.863, 5.511], [4.976, 3.59, 5.459], [1.847, 2.175, 7.804], [2.095, 8.552, 7.001], [9.411, 7.504, 9.615], [2.327, 0.115, 14.683], [7.786, 0.77, 10.216], [9.296, 1.217, 6.342], [9.445, 6.497, 12.769], [4.855, 6.851, 12.176], [4.357, 10.012, 9.101], [9.771, 6.56, 8.326], [8.249, 6.732, 10.452], [6.4, 3.652, 8.292], [5.002, 7.804, 6.249], [8.697, 2.614, 5.765], [0.08, 7.777, 10.774], [8.28, 0.032, 5.792], [10.261, 0.344, 10.257], [9.007, 2.147, 12.3], [3.265, 3.945, 9.355], [8.971, 0.071, 9.319], [7.756, 1.184, 11.83], [0.204, 8.918, 13.294], [6.719, 10.214, 6.196], [3.318, 1.574, 5.938], [5.481, 2.404, 7.721], [1.038, 1.55, 12.299], [10.341, 2.199, 13.223], [8.514, 4.124, 6.323], [2.228, 0.338, 10.384], [6.064, 8.851, 5.572], [5.39, 5.389, 12.65], [7.29, 7.799, 12.771], [1.253, 4.799, 8.033], [4.87, 8.241, 11.421], [6.307, 2.374, 22.717], [8.988, 9.331, 20.467], [7.771, 2.371, 24.11], [2.104, 5.627, 18.748], [9.929, 5.5, 18.609], [1.053, 5.874, 22.72], [1.054, 9.378, 22.717], [1.056, 2.377, 22.727], [9.029, 9.387, 22.519], [3.818, 7.628, 24.476], [2.534, 9.847, 18.568], [5.608, 0.337, 17.024], [3.177, 3.406, 16.853], [6.624, 4.119, 24.539], [3.781, 9.388, 22.52], [0.994, 0.579, 19.253], [7.272, 2.571, 18.898], [3.816, 4.126, 24.486], [5.194, 7.622, 23.01], [7.776, 5.871, 24.108], [2.038, 2.328, 18.937], [1.379, 7.626, 24.529], [9.032, 2.375, 22.527], [5.188, 0.624, 23.009], [6.031, 4.136, 19.169], [4.746, 2.348, 18.849], [6.47, 9.551, 14.622], [10.438, 0.627, 23.012], [4.953, 0.717, 20.82], [6.104, 7.469, 19.073], [3.661, 9.41, 20.355], [6.629, 7.622, 24.535], [3.419, 5.938, 20.394], [6.146, 0.825, 18.999], [7.776, 9.375, 24.106], [3.483, 2.352, 20.474], [7.688, 0.473, 20.38], [2.404, 0.574, 20.764], [2.526, 5.874, 24.106], [6.303, 9.373, 22.72], [2.524, 2.375, 24.114], [9.064, 4.126, 24.483], [9.975, 2.2, 18.71], [1.372, 0.624, 24.538], [8.027, 0.501, 17.755], [4.875, 4.094, 20.841], [10.197, 9.488, 18.894], [7.628, 4.167, 20.7], [9.063, 0.623, 24.484], [2.48, 7.742, 20.248], [10.163, 4.067, 20.798], [8.819, 5.84, 20.342], [6.621, 0.624, 24.535], [7.0, 7.903, 17.246], [3.814, 0.627, 24.482], [1.375, 4.128, 24.541], [10.441, 7.627, 23.007], [8.685, 2.364, 20.392], [7.165, 9.672, 16.436], [10.44, 4.123, 23.015], [10.124, 7.535, 20.851], [9.031, 5.877, 22.523], [9.068, 7.628, 24.476], [3.783, 5.872, 22.523], [2.525, 9.378, 24.104], [3.781, 2.379, 22.528], [5.188, 4.12, 23.014], [4.93, 7.566, 20.89], [6.305, 5.87, 22.724], [0.979, 4.07, 19.225], [7.697, 7.757, 20.244], [5.315, 9.341, 19.082], [1.065, 7.649, 18.295], [6.367, 1.71, 12.368], [4.797, 5.914, 18.908], [4.576, 2.402, 14.899], [10.419, 5.812, 15.614], [7.356, 5.711, 18.78], [8.908, 3.047, 16.278], [5.345, 9.468, 12.408], [0.623, 9.894, 14.94], [4.436, 4.065, 15.692], [9.468, 1.368, 16.797], [1.038, 5.305, 14.268], [3.321, 1.105, 16.752], [2.695, 4.981, 14.916], [1.033, 8.545, 16.072], [4.223, 1.201, 12.873], [10.301, 1.378, 14.61], [4.471, 4.36, 11.81], [0.277, 3.745, 13.533], [0.789, 0.784, 16.962], [5.905, 4.312, 16.904], [10.186, 0.68, 20.891], [2.344, 4.122, 20.733], [8.311, 5.214, 16.694]]}, "structure_after_r2SCAN": {"cell_angstrom": [10.5, 10.5, 30.0], "elements": "O O O O Si O Si O O O O O Si O O Si Si Si O Si Si O O O Si O Si O O Si O O O Si O O O O O Si Si O O Si O O O O O Si Si O O O O O O Si Si O Si O O O Si Si O O Si O O Si O Hf Hf O O O O O O O O O O O O Hf O O Hf Hf O O O Hf Hf O O Hf O Hf Hf O Hf Hf Hf Hf O O Hf O Hf O O O O O O O O O O Hf O O O O Hf Hf Hf Hf O O O O Hf O Hf O O Hf O O La O O O O O O O Ta Ta Ta Ta La O O La O O O O O O O La", "tags": "010011110010000101000110111100010010000011101100100010111111000110101101212112222211122112221222111211121121112222121111211121222112122222212111111111111111111111111111", "positions_angstrom": [[7.958, 3.794, 7.82], [5.976, 8.354, 10.195], [5.118, 6.359, 5.52], [9.864, 5.05, 6.269], [2.959, 9.55, 9.75], [0.952, 2.782, 10.017], [4.448, 3.41, 10.406], [8.036, 10.05, 12.362], [9.252, 0.925, 7.971], [0.346, 1.408, 5.838], [5.303, 5.078, 14.208], [6.62, 9.999, 7.834], [1.799, 3.466, 8.782], [5.679, 4.941, 7.608], [5.818, 0.955, 5.661], [0.213, 7.437, 12.341], [1.825, 1.175, 6.516], [6.865, 9.194, 13.038], [1.164, 7.209, 6.727], [4.845, 2.131, 6.211], [5.746, 4.946, 5.976], [5.982, 3.672, 9.842], [4.081, 1.929, 10.794], [1.703, 10.051, 6.521], [0.977, 1.28, 10.671], [9.226, 9.799, 15.622], [7.979, 6.463, 12.011], [7.014, 5.195, 12.229], [5.318, 7.782, 7.849], [0.31, 5.913, 7.301], [3.46, 8.271, 6.175], [1.429, 6.479, 12.847], [8.858, 8.914, 9.0], [5.643, 9.071, 8.783], [3.352, 8.496, 10.927], [2.117, 8.838, 8.6], [7.311, 4.863, 5.511], [4.976, 3.59, 5.459], [1.847, 2.175, 7.804], [2.095, 8.552, 7.001], [9.399, 7.495, 9.608], [2.421, -0.033, 14.574], [7.786, 0.789, 10.165], [9.296, 1.217, 6.342], [9.452, 6.412, 12.714], [4.857, 6.714, 12.073], [4.357, 10.012, 9.101], [9.771, 6.56, 8.326], [8.222, 6.735, 10.434], [6.4, 3.652, 8.292], [5.002, 7.804, 6.249], [8.697, 2.614, 5.765], [0.101, 7.7, 10.725], [8.28, 0.032, 5.792], [10.267, 0.32, 10.24], [8.997, 2.014, 12.337], [3.263, 3.927, 9.367], [8.972, 0.062, 9.309], [7.757, 1.077, 11.802], [0.277, 8.799, 13.212], [6.719, 10.214, 6.196], [3.318, 1.574, 5.938], [5.481, 2.404, 7.721], [1.053, 1.501, 12.281], [10.345, 2.074, 13.235], [8.514, 4.124, 6.323], [2.229, 0.299, 10.393], [6.064, 8.851, 5.572], [5.412, 5.278, 12.625], [7.264, 7.657, 12.829], [1.253, 4.799, 8.033], [4.864, 8.135, 11.38], [6.354, 1.948, 22.566], [9.054, 8.924, 20.322], [7.819, 1.946, 23.958], [2.161, 5.238, 18.617], [9.991, 5.109, 18.477], [1.101, 5.448, 22.569], [1.102, 8.953, 22.565], [1.104, 1.951, 22.575], [9.077, 8.961, 22.368], [3.866, 7.202, 24.324], [2.603, 9.456, 18.42], [5.66, -0.041, 16.944], [3.216, 3.235, 16.791], [6.672, 3.694, 24.388], [3.829, 8.962, 22.369], [1.056, 0.161, 19.102], [7.312, 2.158, 18.813], [3.864, 3.7, 24.335], [5.242, 7.196, 22.859], [7.824, 5.445, 23.957], [2.099, 1.914, 18.773], [1.427, 7.201, 24.377], [9.08, 1.949, 22.376], [5.236, 0.198, 22.858], [6.104, 3.745, 19.043], [4.788, 1.946, 18.696], [6.543, 9.562, 14.532], [10.486, 0.201, 22.86], [5.003, 0.314, 20.675], [6.16, 7.079, 18.921], [3.709, 9.0, 20.201], [6.677, 7.196, 24.384], [3.477, 5.536, 20.241], [6.195, 0.425, 18.888], [7.824, 8.95, 23.954], [3.531, 1.946, 20.329], [7.759, 0.05, 20.227], [2.45, 0.167, 20.62], [2.574, 5.448, 23.954], [6.351, 8.948, 22.569], [2.572, 1.95, 23.963], [9.111, 3.7, 24.332], [10.037, 1.807, 18.562], [1.42, 0.198, 24.387], [8.101, 0.16, 17.608], [4.928, 3.681, 20.692], [10.261, 9.068, 18.736], [7.688, 3.78, 20.557], [9.111, 0.198, 24.333], [2.538, 7.342, 20.091], [10.226, 3.646, 20.644], [8.887, 5.452, 20.199], [6.668, 0.198, 24.383], [7.086, 7.542, 17.085], [3.862, 0.201, 24.331], [1.423, 3.702, 24.389], [10.489, 7.201, 22.856], [8.747, 1.967, 20.256], [7.253, 9.349, 16.32], [10.488, 3.698, 22.863], [10.177, 7.119, 20.704], [9.078, 5.451, 22.372], [9.116, 7.202, 24.325], [3.831, 5.446, 22.372], [2.573, 8.953, 23.953], [3.829, 1.953, 22.377], [5.236, 3.695, 22.863], [4.988, 7.14, 20.737], [6.353, 5.444, 22.572], [1.046, 3.674, 19.068], [7.757, 7.374, 20.078], [5.368, 8.932, 18.954], [1.146, 7.256, 18.108], [6.366, 1.548, 12.369], [4.853, 5.517, 18.751], [4.584, 2.226, 14.815], [10.501, 5.697, 15.597], [7.414, 5.336, 18.655], [8.925, 2.772, 16.224], [5.327, 9.328, 12.401], [0.74, 9.684, 14.902], [4.475, 3.878, 15.623], [9.518, 1.083, 16.664], [1.082, 5.182, 14.223], [3.407, 0.887, 16.674], [2.742, 4.827, 14.844], [1.221, 8.267, 15.9], [4.188, 1.062, 12.797], [10.346, 1.202, 14.588], [4.477, 4.219, 11.836], [0.252, 3.624, 13.558], [0.849, 0.426, 16.813], [5.984, 3.987, 16.789], [10.251, 0.263, 20.737], [2.395, 3.708, 20.575], [8.347, 4.97, 16.557]]}, "run_times": ["melt and quench of 2 cells with the learned potential PET-MAD, 64 runs (168 atoms): 2,310 to 6,753 s each on 4 vCPUs (AMD EPYC, Intel Xeon).", "r²SCAN relaxation, 128 runs (168 atoms): 128 to 709 s each on 16 vCPUs (AMD EPYC, Intel Xeon).", "HSE06 single point, 4 runs (168 atoms): 451 to 754 s each on 16 vCPUs (AMD EPYC)."]}